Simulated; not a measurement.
{"formula": "Sr5Au2Ge2", "space_group": "Cmce", "property": "orbital make-up of the electronic states", "method": {"name": "r²SCAN, with Löwdin's projections of the states", "program": "our DFT code", "known_error": "In our tests on 61 crystals, our DFT code and VASP agreed within 0.05 eV on a centre and 1 point on a share nine times in ten, but another choice of orbitals often changes a share by 10 to 60% of itself, and typically moves a centre by 0.1 eV, or by 0.3 for an early metal's d and 0.7 for a metal's p."}, "notes": ["Our DFT code projects the states on free atoms' orbitals, made orthogonal by Löwdin's method, and our own script averages over energy, so counts and shares are approximate.", "A shell's centre is the mean energy of the middle 80% of its filled states, over all its element's atoms, and its marks are the means around their 10% and 90% points. Its count includes its share of the bonds, so a formally empty shell has one too.", "Energies are from the Fermi level, and states are counted down to −12 eV, or −17 for Ge 4s and Ge 4p. A shell may have gaps between its marks, so its centre is a mean and needn't be a level. Weight in a distant band can pull a mark far out, and the centre too.", "Densities of states are of both spins, and are converged to about 5%, except beside narrow peaks and in dips. Those at the Fermi level are averaged over about 0.1 eV, so beside a steep edge they take in its tail.", "The rest of the states lies in shells that aren't named, such as most elements' outer s, or in no orbital, as between the atoms. Most metals' empty p shells aren't projected on, so their neighbours' counts and shares take in part of that weight.", "The empty d shell of Sr is projected on for the shares, and not for the counts.", "The d shell of Sr is wide enough to take in part of the neighbours' states, so its weight at the Fermi level can be too high.", "These states are calculated without spin–orbit coupling, which would split Au 5d."], "structure": {"cell": {"a": 16.502, "b": 8.198, "c": 8.282}, "sites": [["Sr", "4a", 0, 0, 0], ["Sr", "16g", 0.1373, 0.1729, 0.3289], ["Au", "8d", 0.2049, 0, 0], ["Ge", "8f", 0, 0.1135, 0.6128]], "relaxed_in": "r²SCAN", "starting_structure": "a calculated one from the Alexandria database"}, "values": {"filled_shells": {"Au 5d": {"electrons_per_atom": 9.9, "centre_eV": -4.69, "lower_mark_eV": -4.8, "upper_mark_eV": -4.5}, "Ge 4s": {"electrons_per_atom": 1.7, "centre_eV": -7.76, "lower_mark_eV": -9.0, "upper_mark_eV": -5.4}, "Ge 4p": {"electrons_per_atom": 3.9, "centre_eV": -1.5, "lower_mark_eV": -3.2, "upper_mark_eV": -0.4}}, "states_at_the_fermi_level_per_eV_per_atom": 0.64, "mean_states_per_eV_per_atom_in_ranges_from_the_fermi_level": {"−1.5 to 0 eV": 0.5, "−0.3 to 0 eV": 0.74, "0 to 0.3 eV": 0.65, "0 to 1.5 eV": 0.61}, "shares_at_the_fermi_level_percent": {"Sr 4d": 53, "Ge 4p": 18, "Ge 4s": 1, "Au 5d": 1, "the rest": 27}, "states_at_the_fermi_level_per_eV_per_atom_of_its_element": {"Sr 4d": 0.62, "Au 5d": 0.022, "Ge 4s": 0.029, "Ge 4p": 0.52}}, "ground_state": {"method": "r²SCAN", "program": "our DFT code", "energy_above_hull_meV_per_atom": 59, "magnetic_order": "none"}, "notes_on_the_results": {"notes": ["Within 1.5 eV of the Fermi level the density of states, per eV and atom and averaged over about 0.1 eV, is highest (0.85) at −0.20 eV. Within 1.5 eV of the Fermi level it is lowest (0.22) at −1.15 eV."]}, "run_times": {"this_property": ["Our DFT code, r²SCAN single point with density of states, 2 runs (18 atoms, 5×5×5 k-mesh, 648-point k-mesh for the density of states): 64 to 68 s each on 16 vCPUs (AMD EPYC).", "Of these, the runs added for the analysis of the shells (methods run: r²SCAN) used 18 vCPU-minutes.", "Of these, the runs added for the analysis of the Fermi level (methods run: r²SCAN) used 17 vCPU-minutes.", "A calculation may also rest on runs that weren't added for it."]}}